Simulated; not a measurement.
{"formula": "Zr6WGa2", "space_group": "P-62m", "property": "Bader charges", "method": {"name": "r²SCAN, with Bader's analysis of the density", "program": "our DFT code", "known_error": "In our tests on over 100 crystals, our DFT code's and VASP's mean charges of an element differed by 0.01 e in the median, and by about 0.3 e at most, in perchlorates, where our DFT code's match a calculation with all the electrons."}, "notes": ["Sites are numbered by element in the order of the structure's list, and are given only where an element's atoms differ by 0.05 e or more.", "A Bader charge is not an oxidation state: in a salt it's usually smaller, and in an alloy it also counts how the atoms share the space.", "Our own script averages the atoms' charges, and gives any maximum of the density on a bond between two like atoms of a non-metal or metalloid to those atoms.", "Electrons between the atoms, as in an electride, count as an atom's unless the density has a maximum there.", "The values leave out spin–orbit coupling."], "structure": {"cell": {"a": 7.546, "c": 3.812}, "sites": [["Zr", "3f", 0.403, 0, 0], ["Zr", "3g", 0.7426, 0, 0.5], ["W", "1a", 0, 0, 0], ["Ga", "2d", "1/3", "2/3", 0.5]], "relaxed_in": "r²SCAN", "starting_structure": "a calculated one from the Open Quantum Materials Database"}, "values": {"mean_charges_e": {"Zr": 1.03, "W": -2.55, "Ga": -1.81}, "charges_of_unlike_sites_e": {"Zr1": 1.14, "Zr2": 0.92}, "mean_basin_volumes_Å3": {"Zr": 17.7, "W": 29.8, "Ga": 26.1}}, "ground_state": {"method": "r²SCAN", "program": "our DFT code", "energy_above_hull_meV_per_atom": 117, "magnetic_order": "none"}, "run_times": {"this_property": ["Our DFT code, r²SCAN single point with Bader charges (9 atoms, 637 k-points): 56 s on 4 vCPUs (Intel Xeon)."]}}